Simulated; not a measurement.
{"material": "Re(0001) on InTaO₄(−111) (wolframite structure)", "family": "metal films on oxides and halides", "design": {"metal": "Re(0001)", "substrate": "InTaO4(-111)"}, "interface": "Re(0001) on InTaO₄(−111) (wolframite structure)", "metal_structure": "hcp", "model": "A clean film on a clean face, at 0 K. It is strained to a common cell with at least six of its atoms to a layer, and never to a smaller one or a multiple of that, even where the two lattices match, so it usually meets the face at many different sites. The work of adhesion is the work to part them, or twice the metal's surface energy if that is less. The contact angle follows from it by the Young–Dupré equation.", "method": "r²SCAN+rVV10 with PAW at 450 eV, in the DFT code. The learned potential PET-MAD searched for the face's reconstruction and the film's placing, and DFT relaxed the lowest that it found, with the ceramic's lower half held and the film's outer layers rigid. There is no dipole correction. Each material's crystal and surface energy, and an insulator's band edges, were calculated once beforehand, and aren't among this design's timed runs.", "check_against_measurements": {"summary": "The work of adhesion was compared with published wetting, mostly read at second hand (Harding 1970, Ogino 1973, Li 1992, Gladkikh 2015, and others). Nearly all is of liquid drops, whose works were divided by 0.78, the median ratio of the liquids' measured tensions to the calculated surface energies. On 46 pairs, changes were 0.73 J/m² off, against 0.84 for predicting none, but changes of substrate alone were no better than predicting none, and Fe, Co and Ni on silica came out about 1 J/m² too low. So the least change is supported only for a change of metal. A single contact angle, fitted to all pairs, does better, at 0.60. Pairs that reacted in the laboratory were left out, though some are allowed here, such as Ti on MgO. The angle was not scored, and the height and the barrier are unchecked. Three pairs that were found later, on Y₂O₃ and BaTiO₃, were missed by 0.4 to 0.6 J/m², and leave those figures nearly as they are. Only 16 of the listed crystals were compared, so the rest are unchecked, as are films of Sb, Bi and compounds.", "properties": {"work of adhesion": {"bar": "missed, with an error in a change of 0.73 J/m² where at most 0.45 was allowed, and 73% of signs right where 80% were needed", "least_change_taken_as_resolved": "0.8 J/m²"}}, "failed": {"a work of adhesion's change between two substrates": "an error in a change of 0.68 J/m², against a bar of 0.45 and 0.60 for predicting no change"}}, "warnings": ["There is no Hubbard U, and no spin unless the metal is a magnet, so electrons that pass to the oxide's cations are poorly described."], "work_of_adhesion_J_per_m2": 1.62, "work_to_part_J_per_m2": 1.62, "work_to_part_before_sides_relax_J_per_m2": 2.91, "work_to_part_by_PET_MAD_J_per_m2": 1.22, "given_back_as_sides_relax_J_per_m2": {"film": 0.23, "ceramic": 1.06}, "contact_angle_degrees": 120, "metal_surface_energy_J_per_m2": 3.21, "ceramic_surface_energy_mean_of_both_faces_J_per_m2": 1.31, "first_layer_above_highest_ceramic_atom_angstrom": 1.78, "first_layer_to_nearest_ceramic_atom": {"Re–O": {"least_angstrom": 1.95, "mean_angstrom": 2.68, "film_atoms": 15, "film_atoms_near_the_least": 6, "near_means_within_angstrom": 0.35}, "Re–Ta": {"least_angstrom": 2.85, "mean_angstrom": 3.7, "film_atoms": 15, "film_atoms_near_the_least": 3, "near_means_within_angstrom": 0.35}, "Re–In": {"least_angstrom": 2.82, "mean_angstrom": 3.46, "film_atoms": 15, "film_atoms_near_the_least": 4, "near_means_within_angstrom": 0.35}}, "in_the_top_angstrom_of_a_cell_of_the_bare_face": "5 O, 1 In and 1 Ta", "area_angstrom2": 94.8, "film_principal_strains": [0.029, -0.0636], "angle_as_laid_between_film_shortest_in_plane_bond_and_face_shortest_repeat_degrees": 0.0, "k_mesh": [3, 2, 1], "electron_barrier_with_HSE06_edges_eV": 2.08, "ceramic_HSE06_gap_on_its_mesh_eV": 5.46, "barrier_range_over_the_middle_atoms_eV": 1.36, "barrier_definition": "The bulk's HSE06 conduction edge, lined up on the electrostatic potential at the slab's middle atoms, less the slab's r²SCAN+rVV10 Fermi level. The range is the span of those atoms' line-ups. That span is between single sites of a thin, relaxed slab, and isn't the mean's error. In 173 test designs the innermost atoms alone moved the mean by at most about 0.25 eV.", "bulk_HSE06_and_r2SCAN_edges_seconds_on_16_CPUs": 35, "crystals": ["InTaO₄ is indexed in P2/c, with a = 4.831 Å, b = 5.777 Å, c = 5.155 Å, β = 91.3°, as DFT relaxed it. It started from the Crystallography Open Database's entry 4329321, which PET-MAD relaxed first."], "structure_relaxed_by_PET_MAD": {"cell_angstrom": [[-3.724, 6.789, 0.0], [-10.245, -6.789, 0.0], [0.0, 0.0, 27.81]], "elements": ["O", "O", "O", "O", "O", "O", "Ta", "Ta", "In", "In", "O", "O", "O", "O", "In", "In", "Ta", "Ta", "O", "O", "O", "O", "O", "O", "O", "O", "O", "O", "O", "O", "Ta", "Ta", "In", "In", "O", "O", "O", "O", "In", "In", "Ta", "Ta", "O", "O", "O", "O", "O", "O", "O", "O", "O", "O", "O", "O", "Ta", "Ta", "In", "In", "O", "O", "O", "O", "In", "In", "Ta", "Ta", "O", "O", "O", "O", "O", "O", "Re", "Re", "Re", "Re", "Re", "Re", "Re", "Re", "Re", "Re", "Re", "Re", "Re", "Re", "Re", "Re", "Re", "Re", "Re", "Re", "Re", "Re", "Re", "Re", "Re", "Re", "Re", "Re", "Re", "Re", "Re", "Re", "Re", "Re", "Re", "Re", "Re", "Re", "Re", "Re", "Re", "Re", "Re", "Re", "Re", "Re", "Re", "Re", "Re", "Re", "Re", "Re", "Re", "Re", "Re", "Re", "Re", "Re", "Re", "Re"], "positions_angstrom": [[-7.762, -0.587, 5.5], [-4.501, 6.202, 5.5], [-12.046, -0.513, 5.596], [-5.062, -0.513, 5.596], [-2.686, 1.535, 5.775], [-9.67, 1.535, 5.775], [-3.041, 5.149, 6.405], [-6.302, -1.64, 6.405], [-4.674, 1.454, 6.328], [-11.658, 1.454, 6.328], [-10.02, -4.792, 6.345], [-6.759, 1.997, 6.345], [-4.482, 3.676, 6.33], [-7.743, -3.113, 6.33], [-9.75, -2.668, 6.86], [-6.489, 4.12, 6.86], [-1.288, 0.797, 6.675], [-8.272, 0.797, 6.675], [-11.865, -2.718, 7.223], [-4.88, -2.718, 7.223], [-9.578, -0.674, 7.552], [-2.593, -0.674, 7.552], [-3.514, 6.26, 7.814], [-6.774, -0.529, 7.814], [-4.451, 1.274, 8.457], [-11.436, 1.274, 8.457], [-1.658, 1.378, 8.598], [-8.643, 1.378, 8.598], [-9.551, -3.354, 8.888], [-6.291, 3.434, 8.888], [-10.009, -0.038, 9.385], [-3.024, -0.038, 9.385], [-11.639, -3.452, 9.397], [-8.378, 3.337, 9.397], [-3.477, 3.83, 9.545], [-6.738, -2.958, 9.545], [-11.418, -1.26, 9.686], [-4.433, -1.26, 9.686], [-13.569, -0.812, 9.886], [-6.589, -0.814, 9.876], [-4.869, 2.607, 9.828], [-8.134, -4.189, 9.834], [-8.637, -0.845, 10.409], [-1.678, -0.802, 10.444], [-6.286, 1.168, 10.575], [-9.597, -5.599, 10.551], [-3.548, 1.297, 10.791], [-10.508, 1.311, 10.818], [-11.458, -3.631, 11.465], [-8.124, 3.179, 11.526], [-5.386, 3.271, 11.681], [-8.594, -3.566, 11.666], [-3.061, 5.38, 11.976], [-6.296, -1.431, 12.039], [-10.088, -4.97, 12.292], [-6.7, 1.784, 12.338], [-8.435, -1.696, 12.773], [-4.986, 5.028, 12.917], [-10.551, -1.073, 12.54], [-3.443, -1.138, 13.049], [-1.244, 0.683, 12.937], [-8.145, 0.665, 12.7], [-3.298, 1.055, 12.829], [-10.317, 1.03, 12.896], [-11.937, -2.328, 12.918], [-4.921, -2.35, 12.871], [-5.336, 1.058, 13.456], [-12.509, 1.086, 13.453], [-3.0, 3.044, 13.45], [-6.2, -3.649, 13.745], [-10.382, -3.526, 13.587], [-7.159, 3.039, 13.889], [-5.867, 3.366, 15.614], [-7.05, 5.674, 15.567], [-8.604, 3.313, 15.415], [-10.119, 0.945, 15.745], [-8.39, 7.864, 15.553], [-9.825, 5.601, 15.676], [-11.258, 3.318, 15.594], [-12.83, 1.005, 15.515], [-14.448, -1.254, 15.615], [-11.117, 7.822, 15.74], [-12.568, 5.553, 15.607], [-14.105, 3.325, 15.566], [-15.637, 1.025, 15.601], [-15.408, 5.527, 15.714], [-16.971, 3.29, 15.477], [-5.64, 4.872, 17.781], [-6.882, 7.134, 17.751], [-8.415, 4.84, 17.716], [-9.957, 2.604, 17.812], [-8.115, 9.391, 17.729], [-9.643, 7.125, 17.822], [-11.223, 4.835, 17.792], [-12.77, 2.577, 17.706], [-14.314, 0.343, 17.791], [-7.184, 2.612, 17.828], [-12.437, 7.108, 17.886], [-13.983, 4.843, 17.861], [-15.57, 2.608, 17.694], [-11.55, 0.323, 17.859], [-16.829, 4.836, 17.86], [-5.756, 3.321, 20.085], [-6.997, 5.584, 20.085], [-8.55, 3.321, 20.085], [-10.102, 1.058, 20.085], [-8.238, 7.847, 20.085], [-9.791, 5.584, 20.085], [-11.343, 3.321, 20.085], [-12.896, 1.058, 20.085], [-14.448, -1.205, 20.085], [-11.032, 7.847, 20.085], [-12.584, 5.584, 20.085], [-14.137, 3.321, 20.085], [-15.69, 1.058, 20.085], [-15.378, 5.584, 20.085], [-16.931, 3.321, 20.085], [-5.652, 4.829, 22.31], [-6.893, 7.092, 22.31], [-8.446, 4.829, 22.31], [-9.998, 2.567, 22.31], [-8.134, 9.355, 22.31], [-9.687, 7.092, 22.31], [-11.24, 4.829, 22.31], [-12.792, 2.567, 22.31], [-14.345, 0.304, 22.31], [-7.204, 2.567, 22.31], [-12.481, 7.092, 22.31], [-14.033, 4.829, 22.31], [-15.586, 2.567, 22.31], [-11.551, 0.304, 22.31], [-16.827, 4.829, 22.31]]}, "structure_relaxed_by_DFT": {"cell_angstrom": [[-3.724, 6.789, 0.0], [-10.245, -6.789, 0.0], [0.0, 0.0, 27.81]], "elements": ["O", "O", "O", "O", "O", "O", "Ta", "Ta", "In", "In", "O", "O", "O", "O", "In", "In", "Ta", "Ta", "O", "O", "O", "O", "O", "O", "O", "O", "O", "O", "O", "O", "Ta", "Ta", "In", "In", "O", "O", "O", "O", "In", "In", "Ta", "Ta", "O", "O", "O", "O", "O", "O", "O", "O", "O", "O", "O", "O", "Ta", "Ta", "In", "In", "O", "O", "O", "O", "In", "In", "Ta", "Ta", "O", "O", "O", "O", "O", "O", "Re", "Re", "Re", "Re", "Re", "Re", "Re", "Re", "Re", "Re", "Re", "Re", "Re", "Re", "Re", "Re", "Re", "Re", "Re", "Re", "Re", "Re", "Re", "Re", "Re", "Re", "Re", "Re", "Re", "Re", "Re", "Re", "Re", "Re", "Re", "Re", "Re", "Re", "Re", "Re", "Re", "Re", "Re", "Re", "Re", "Re", "Re", "Re", "Re", "Re", "Re", "Re", "Re", "Re", "Re", "Re", "Re", "Re", "Re", "Re"], "positions_angstrom": [[-7.762, -0.587, 5.5], [-4.501, 6.202, 5.5], [-12.046, -0.513, 5.596], [-5.062, -0.513, 5.596], [-2.686, 1.535, 5.775], [-9.67, 1.535, 5.775], [-3.041, 5.149, 6.405], [-6.302, -1.64, 6.405], [-4.674, 1.454, 6.328], [-11.658, 1.454, 6.328], [-10.02, -4.792, 6.345], [-6.759, 1.997, 6.345], [-4.482, 3.676, 6.33], [-7.743, -3.113, 6.33], [-9.75, -2.668, 6.86], [-6.489, 4.12, 6.86], [-1.288, 0.797, 6.675], [-8.272, 0.797, 6.675], [-11.865, -2.718, 7.223], [-4.88, -2.718, 7.223], [-9.578, -0.674, 7.552], [-2.593, -0.674, 7.552], [-3.514, 6.26, 7.814], [-6.774, -0.529, 7.814], [-4.451, 1.274, 8.457], [-11.436, 1.274, 8.457], [-1.658, 1.378, 8.598], [-8.643, 1.378, 8.598], [-9.551, -3.354, 8.888], [-6.291, 3.434, 8.888], [-10.009, -0.038, 9.385], [-3.024, -0.038, 9.385], [-11.639, -3.452, 9.397], [-8.378, 3.337, 9.397], [-3.477, 3.83, 9.545], [-6.738, -2.958, 9.545], [-11.418, -1.26, 9.686], [-4.433, -1.26, 9.686], [-13.571, -0.815, 9.894], [-6.59, -0.799, 9.887], [-4.878, 2.611, 9.849], [-8.134, -4.193, 9.859], [-8.64, -0.85, 10.382], [-1.678, -0.826, 10.412], [-6.262, 1.174, 10.588], [-9.556, -5.624, 10.559], [-3.53, 1.3, 10.774], [-10.501, 1.298, 10.826], [-11.449, -3.705, 11.442], [-8.098, 3.146, 11.499], [-5.364, 3.275, 11.685], [-8.598, -3.577, 11.688], [-3.067, 5.338, 11.976], [-6.274, -1.402, 11.994], [-10.044, -5.021, 12.325], [-6.679, 1.776, 12.374], [-8.372, -1.687, 12.842], [-4.996, 5.082, 12.926], [-10.51, -1.114, 12.56], [-3.434, -1.135, 12.996], [-1.231, 0.602, 12.814], [-8.101, 0.633, 12.7], [-3.282, 1.004, 12.812], [-10.293, 1.028, 12.987], [-11.881, -2.365, 12.789], [-4.906, -2.358, 12.789], [-5.294, 1.07, 13.463], [-12.566, 1.01, 13.534], [-2.966, 2.987, 13.428], [-6.195, -3.515, 13.714], [-10.419, -3.589, 13.621], [-7.181, 3.049, 13.89], [-5.925, 3.424, 15.635], [-7.074, 5.735, 15.662], [-8.662, 3.368, 15.434], [-10.188, 0.955, 15.805], [-8.434, 7.919, 15.635], [-9.862, 5.658, 15.776], [-11.295, 3.348, 15.696], [-12.884, 1.02, 15.645], [-14.569, -1.226, 15.757], [-11.187, 7.896, 15.852], [-12.614, 5.593, 15.692], [-14.092, 3.368, 15.592], [-15.704, 1.152, 15.754], [-15.526, 5.482, 15.806], [-17.04, 3.421, 15.323], [-5.698, 4.937, 17.855], [-6.92, 7.212, 17.81], [-8.455, 4.898, 17.779], [-10.003, 2.653, 17.823], [-8.161, 9.464, 17.734], [-9.674, 7.193, 17.876], [-11.246, 4.922, 17.856], [-12.812, 2.674, 17.783], [-14.365, 0.426, 17.862], [-7.223, 2.673, 17.834], [-12.476, 7.191, 17.945], [-14.025, 4.952, 17.88], [-15.616, 2.711, 17.768], [-11.609, 0.413, 17.93], [-16.885, 4.912, 17.886], [-5.833, 3.369, 20.159], [-7.074, 5.632, 20.159], [-8.627, 3.369, 20.159], [-10.179, 1.106, 20.159], [-8.315, 7.895, 20.159], [-9.868, 5.632, 20.159], [-11.42, 3.369, 20.159], [-12.973, 1.106, 20.159], [-14.526, -1.157, 20.159], [-11.109, 7.895, 20.159], [-12.662, 5.632, 20.159], [-14.214, 3.369, 20.159], [-15.767, 1.106, 20.159], [-15.456, 5.632, 20.159], [-17.008, 3.369, 20.159], [-5.729, 4.878, 22.384], [-6.97, 7.14, 22.384], [-8.523, 4.878, 22.384], [-10.076, 2.615, 22.384], [-8.212, 9.403, 22.384], [-9.764, 7.14, 22.384], [-11.317, 4.878, 22.384], [-12.869, 2.615, 22.384], [-14.422, 0.352, 22.384], [-7.282, 2.615, 22.384], [-12.558, 7.14, 22.384], [-14.11, 4.878, 22.384], [-15.663, 2.615, 22.384], [-11.628, 0.352, 22.384], [-16.904, 4.878, 22.384]]}, "run_times": ["search of a film's placings with PET-MAD (132 atoms): 125 s on 16 vCPUs (AMD EPYC).", "r²SCAN+rVV10 relaxation of a slab, 5 runs (60 to 132 atoms): 108 to 552 s each on 16 vCPUs (AMD EPYC, Intel Xeon).", "r²SCAN+rVV10 levels of a slab (132 atoms): 76 s on 16 vCPUs (AMD EPYC)."]}